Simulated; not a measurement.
{"property": "capture of carriers at a defect's level", "host": "monoclinic HfO₂", "formula": "HfO2", "space_group": "P2_1/c", "defect": "Sr on a site of Hf next to Y on a site of Hf", "symbol": "Sr_Hf–Y_Hf", "level": "(-1/-2)", "method": "Every value is calculated by DFT, and not measured, in our plane-wave PAW DFT code. Each is under its method's name: the screened hybrid HSE06; DD-r²SCAN, which is r²SCAN with a share of 1/ε∞ = 0.22 of unscreened exact exchange; the middle-range hybrid HISS; or plain r²SCAN, whose gap is too narrow. The cell has 144 sites, on r²SCAN's lattice, with one mean-value k-point and smooth cutoffs centred on 510 eV (HSE06 and HISS) and 540 eV (DD-r²SCAN and r²SCAN). Each charge's start came from a search of many sites, shapes and spins in r²SCAN and HSE06, on an earlier build. HSE06 relaxed those starts. To find two states that a downhill path joins, one charge's structure is then given the other charge and relaxed. Each method relaxed both states at those spins, and followed each along the line through the minima, with closed shells kept unpolarised. Lower electronic states were searched for at both minima's structures, and not at the other points. The points take a looser SCF tolerance than the default, which moved a test's energy by under 0.2 meV. Where the carrier leaves its orbital on the defect, the difference of the two curves is extended as a straight line. Levels have Kumagai and Oba's correction (Phys. Rev. B 89, 195205), and count from that method's own band edges. The ions beyond the cell are added, as a second vibration that a point charge displaces, to the relaxation energies, Huang–Rhys factors, light, barriers and cross-sections. Cross-sections follow Alkauskas, Yan and Van de Walle (Phys. Rev. B 90, 075202), on each method's anharmonic curves. All take HSE06's electron–phonon coupling with the bands within 26 meV of the edge, uncorrected for the cell's charge, and a point charge's Sommerfeld factor at HSE06's harmonic mean mass. That analysis is by our own code. There is no spin–orbit coupling, dispersion term, vibrational entropy or narrowing of the gap by vibrations.", "lab_check": {"result": "This kind missed most of the marks that were set before it was compared with measurements. Only its levels passed. The figures are HSE06's, mostly for Si, Ge and GaN, and no gate oxide or silicon nitride was checked.", "levels": "Passed in HSE06 and DD-r²SCAN, and missed in the other two. 55 of 57 were found, and missed by 0.13 eV on average (10% of the gap), and by up to 0.67. DD-r²SCAN's missed by 0.13, HISS's by 0.18 and r²SCAN's by 0.28. Differences within a host missed by 0.14 eV, which is 90% of their mean size, though those over 0.2 eV had the right sign in 93% of pairs. The only three in oxides (Ga₂O₃ and ZnO) were all about 0.4 eV too shallow (34 to 71% of their depth). HSE06's gaps of GaN and AlN are 8% too narrow, and the other hybrids' 5 to 16% too wide. Oxides' gaps may be further off.", "relaxation_energies": "Missed. 20 were too large by 0.17 eV on average (53% of the measured mean), as an offset and not a factor, and the other hybrids' were larger still. In GaN about 0.07 eV of that comes from how the measured ones are defined. Changes within a host were good to 28%, and those over 0.1 eV had the right sign in 96% of pairs. Ten phonon energies were 37% too low, largely as they leave out the ions beyond the cell.", "light": "Missed. All 16 energies were too low, by 0.45 eV on average (17%; DD-r²SCAN's missed by 12% and HISS's by 11%) and by up to 1.3 in ZnO, though changes over 0.2 eV within a host all had the right sign. Ten widths in GaN were within 11% on average, but their order was unreliable.", "cross_sections": "Missed badly. 30 of 44 got a value. The 16 that release under three times their relaxation energy were off by a median factor of 10, and by up to 10⁵. The other 14 were off by a median factor of about 6,000, and by up to 10¹⁰ or more, nearly all too low, as were all 7 at attractive centres.", "barriers": "Missed. The cross-sections' own had a value for only 11, which missed by 0.02 eV on average, or as much as their size. Of the 16 classical barriers on the curves, 8 were under 0.1 eV, and the rest were 0.12 to 2.3 eV. So a high barrier or a small cross-section here doesn't show that the real capture is slow."}, "known_error": "A random sample, of 69 levels of 25 defects, was repeated in HSE06 in a cell about twice as large, at one k-point. In gaps over 2 eV the levels moved by 0.3% of the gap on average, the relaxation energies by 1.5% of their mean and the barriers by 5% of theirs. In narrower gaps those were 1.3%, 7% and 27%, the last mostly in a few cases. Cross-sections typically moved under twofold, but at worst by over 10⁵ (in Ge). By the later, fuller set of those repeats, about one in nine distances between the minima, and one in seven Huang–Rhys factors, moved by 10% or more. Searching 26 crossings in all coordinates changed their barriers by about 20% of their mean, and lowered 5 by over 0.1 eV. In a small cell, VASP's HSE06 repeated 172 sums of the two relaxation energies to 0.3% of their mean in the wider gaps, and to 0.5% in the narrower. In one more it ended in another electronic state, and was 55% higher. A barrier that rests on an extended curve is rough. Searching 61 defects again, with three times the random moves, found a lower state at 7 of their 183 stable charges (4%).", "definitions": "Q is the mass-weighted distance along the straight line from the higher charge's minimum (x = 0) to the lower's (x = 1). A charge's relaxation energy is its energy at the other's structure above its own minimum. Its phonon energy is from the cell's curvature along Q about that minimum, and its Huang–Rhys factor counts the phonons in its relaxation. A barrier on the curves is the least classical energy at which the two states meet, with the carrier at its band's edge. Tunnelling or a crossing off the line can make a real activation energy far lower, and a repulsive centre's field adds to it. Marcus's is (released − λ)²/4λ, for the mean relaxation energy λ, where the two are within twofold. A capture is inverted if it releases more than the final charge's relaxation energy. Light's energies are vertical ones, between the level and that band's edge. They're given where they lie in the gap and both charges keep the carrier on the defect, and don't show that it glows. A width is at half height, for a Gaussian. It takes one vibration along the line for all those in the cell, and so is narrower than they would give wherever soft and stiff ones both take part. A cross-section is for direct capture by many phonons alone, into one final structure, and is the coefficient over √(3kT/m), with the density-of-states mass. It leaves out capture through excited or hydrogen-like states, other vibrations, Auger capture and light, so a real one can be far larger. The carrier is taken to be in its band, though many oxides trap holes by themselves. A host's atom between the sites, with an empty site beside it, has sometimes just swung aside by about 1 Å, with its bonds whole. A small v is a vacancy.", "notes_with_values_in_HSE06_unless_they_name_another_method": ["In this host HSE06 traps a hole with no defect, about 0.11 eV from its band's edge. So a defect binds one only by as much as its level is deeper than that.", "Some of these results are doubtful; see the notes after them."], "band_gap_eV": {"HSE06": 5.72, "DD-r²SCAN": 6.58, "HISS": 6.58, "r²SCAN": 4.59}, "level_above_valence_band_eV": {"HSE06": 2.17, "DD-r²SCAN": 2.45, "HISS": 2.74, "r²SCAN": 1.21}, "distance_between_the_minima_u½Å": {"HSE06": 3.99, "DD-r²SCAN": 4.22, "HISS": 4.48, "r²SCAN": 4.06}, "longest_move_of_an_atom_Å": {"HSE06": 0.5, "DD-r²SCAN": 0.53, "HISS": 0.56, "r²SCAN": 0.53}, "part_of_each_relaxation_energy_from_ions_beyond_the_cell_eV": 0.28, "states": [{"charge": -1, "net_spin_μB": 0, "structure_in_HSE06": "One O lies between the sites, with 1 O at 1.45 Å, 2 Hf at 2.18 to 2.72 Å, 1 Y at 2.36 Å and 1 Sr at 2.55 Å. One Sr lies on a 7-fold site of Hf, with 7 O at 2.27 to 2.55 Å. One Y lies on a 7-fold site of Hf, with 7 O at 2.16 to 2.36 Å. A 3-fold site of O is empty, 1.32 Å from the O, 1.86 Å from the Sr and 2.12 Å from the Y.", "relaxation_is_a_rough_one_from_an_extended_curve_in": "r²SCAN", "relaxation_energy_eV": {"HSE06": 2.7, "DD-r²SCAN": 2.89, "HISS": 3.53, "r²SCAN": 1.82}, "phonon_energy_meV": {"HSE06": 61, "DD-r²SCAN": 59, "HISS": 62, "r²SCAN": 55}, "Huang_Rhys_factor": {"HSE06": 43.0, "DD-r²SCAN": 48.0, "HISS": 56.0, "r²SCAN": 31.0}}, {"charge": -2, "net_spin_μB": 1, "structure_in_HSE06": "One Sr lies on a 7-fold site of Hf, with 7 O at 2.27 to 2.48 Å. One Y lies on a 7-fold site of Hf, with 7 O at 2.18 to 2.38 Å. Those two atoms are 3.90 Å apart.", "relaxation_energy_eV": {"HSE06": 3.88, "DD-r²SCAN": 4.08, "HISS": 4.22, "r²SCAN": 3.68}, "phonon_energy_meV": {"HSE06": 34, "DD-r²SCAN": 32, "HISS": 29, "r²SCAN": 31}, "Huang_Rhys_factor": {"HSE06": 110.0, "DD-r²SCAN": 120.0, "HISS": 140.0, "r²SCAN": 110.0}}], "electron_capture": {"reaction": "Sr_Hf–Y_Hf(-1) + e⁻ → Sr_Hf–Y_Hf(-2)", "centre": "repulsive", "energy_released_eV": {"HSE06": 3.55, "DD-r²SCAN": 4.13, "HISS": 3.84, "r²SCAN": 3.38}, "barrier_rests_on_an_extended_curve_in": "HSE06, DD-r²SCAN, HISS and r²SCAN", "barrier_on_the_curves_eV": {"HSE06": 0.02, "DD-r²SCAN": 0.0, "HISS": 0.03, "r²SCAN": 0.01}, "Marcus's_barrier_eV": {"HSE06": 0.0, "DD-r²SCAN": 0.03, "HISS": 0.0}, "doubts_on_the_cross_section": "In HSE06 and HISS the curves cross close to the minimum at which the coupling was taken, where a coupling that is linear in the move vanishes, so the cross-section may be off tenfold or more, mostly by being too small. The coupling was taken at a minimum beyond the stretch over which the curves follow one orbital, so it may be another orbital's.", "direct_multiphonon_cross_section_at_300_K_cm²": {"HSE06": 4.3e-17, "HISS": 4.3e-17}, "its_range_among_the_hybrids_in_decades": 0.0, "in_HSE06": {"coupling_eV_per_u½Å": 0.33, "coupling_taken_at": "Sr_Hf–Y_Hf(-1)", "Sommerfeld_factor_at_300_K": 0.009, "coefficient_at_300_K_cm³_per_s": 4e-10, "cross_section_cm²": {"150 K": 1e-17, "450 K": 8.1e-17}, "its_activation_energy_near_300_K_eV": 0.05}}, "hole_capture": {"reaction": "Sr_Hf–Y_Hf(-2) + h⁺ → Sr_Hf–Y_Hf(-1)", "centre": "attractive", "energy_released_eV": {"HSE06": 2.17, "DD-r²SCAN": 2.45, "HISS": 2.74, "r²SCAN": 1.21}, "barrier_on_the_curves_eV": {"HSE06": 0.08, "DD-r²SCAN": 0.05, "HISS": 0.09}, "Marcus's_barrier_eV": {"HSE06": 0.1, "DD-r²SCAN": 0.08, "HISS": 0.08}, "absorbed_light_that_frees_the_carrier_eV": {"DD-r²SCAN": 6.54}, "doubts_on_the_cross_section": "The coupling was taken at a minimum beyond the stretch over which the curves follow one orbital, so it may be another orbital's. A value over 1.4e-14 cm² passes what s-wave scattering allows at 300 K, so it only shows that the capture is very fast.", "direct_multiphonon_cross_section_at_300_K_cm²": {"HSE06": 3.4e-14, "DD-r²SCAN": 1.1e-13, "HISS": 1.8e-14, "r²SCAN": 4.3e-15}, "its_range_among_the_hybrids_in_decades": 0.8, "in_HSE06": {"coupling_eV_per_u½Å": 0.019, "coupling_taken_at": "Sr_Hf–Y_Hf(-1)", "Sommerfeld_factor_at_300_K": 30.0, "coefficient_at_300_K_cm³_per_s": 2.2e-07, "cross_section_cm²": {"150 K": 2.8e-14, "450 K": 3.8e-14}, "its_activation_energy_near_300_K_eV": 0.01}}, "agreement_between_methods": {"the_level_lies": {"in the gap's lower half": "HSE06, DD-r²SCAN, HISS and r²SCAN"}, "the_lower_barrier_on_the_curves_is": {"the electron's": "HSE06, DD-r²SCAN, HISS and r²SCAN"}, "the_electron's_capture_is": {"not inverted": "HSE06, HISS and r²SCAN", "inverted": "DD-r²SCAN"}, "the_hole's_capture_is": {"not inverted": "HSE06, DD-r²SCAN, HISS and r²SCAN"}, "range_of_λ_among_the_hybrids_as_percent_of_its_mean": 16}, "atoms_in_HSE06": {"orbital_that_takes_the_carrier": "By Löwdin's projections at x = 0.4 and one k-point, which can make like atoms differ, it has 43% on O1 (mostly p) and 40% on O2 (mostly p), and 2% on the half of the atoms that is furthest from the defect.", "bonds_and_near_distances_that_change_most_Å_from_-1_to_-2": ["O2–O1 1.447 → 2.113", "Hf2–O1 2.724 → 3.031", "Hf3–O2 2.426 → 2.171", "O1–Sr1 2.552 → 2.329", "O5–Sr1 3.200 → 3.406", "O1–Y1 2.365 → 2.179"], "columns": "atom | place at x = 0, in Å from the defect's middle | move to x = 1, in Å | moments at x = 0 and 1, in μB | Bader charges likewise", "nearest_atoms": ["O1 | -0.07 -0.41 1.02 | 0.07 0.26 -0.42 | 0.00 0.56 | -0.76 -1.01", "Sr1 | -1.44 1.27 -0.32 | -0.08 0.07 0.01 | 0.00 0.01 | 1.60 1.59", "Y1 | 1.35 -1.24 -0.68 | 0.01 0.00 -0.03 | 0.00 0.02 | 2.25 2.25", "O2 | -0.39 -0.42 2.43 | 0.03 0.00 0.24 | 0.00 0.34 | -0.76 -1.15", "O3 | -0.50 -2.28 -1.07 | 0.04 -0.07 -0.06 | 0.00 0.00 | -1.37 -1.37", "Hf1 | 1.05 1.19 1.99 | -0.09 -0.11 -0.01 | 0.00 0.00 | 2.72 2.74", "O4 | 2.07 -2.70 0.78 | 0.00 -0.01 -0.01 | 0.00 0.00 | -1.41 -1.42", "O5 | 0.40 -0.24 -2.44 | 0.04 -0.07 -0.09 | 0.00 0.01 | -1.40 -1.39", "O6 | 2.46 -2.74 -1.94 | 0.03 -0.03 -0.02 | 0.00 0.00 | -1.41 -1.41", "O7 | -0.31 3.09 -1.08 | -0.01 0.01 -0.01 | 0.00 0.00 | -1.35 -1.35", "O8 | 2.94 0.02 -1.77 | 0.01 0.00 -0.01 | 0.00 0.00 | -1.42 -1.43", "O9 | -2.39 -0.18 -1.85 | 0.02 0.00 0.00 | 0.00 0.00 | -1.40 -1.40", "O10 | 2.51 0.00 0.93 | 0.06 -0.03 0.03 | 0.00 0.00 | -1.42 -1.42", "O11 | -0.66 2.17 1.76 | -0.04 0.03 0.03 | 0.00 0.00 | -1.35 -1.35", "Hf2 | -2.14 -1.66 2.28 | 0.10 0.06 0.02 | 0.00 0.00 | 2.75 2.76", "Hf3 | 0.49 -1.20 4.55 | -0.02 0.04 -0.02 | 0.00 0.02 | 2.76 2.76"]}, "curves_in_HSE06": {"columns": "x | Q in u½Å | the cell's energy in eV above its own minimum, of Sr_Hf–Y_Hf(-1) | of Sr_Hf–Y_Hf(-2). Brackets mark a point that the curve leaves out, as one charge's electrons are changing their state there or before it, and a dash one that wasn't obtained.", "points": ["-0.48 | -1.92 | 2.651 | –", "-0.38 | -1.51 | 1.443 | –", "-0.27 | -1.06 | 0.633 | –", "-0.16 | -0.66 | 0.220 | (4.080)", "0.00 | 0.00 | 0.000 | (3.600)", "0.20 | 0.80 | 0.228 | 2.270", "0.40 | 1.60 | 0.756 | 1.132", "0.60 | 2.39 | 1.403 | 0.442", "0.80 | 3.19 | 2.009 | 0.098", "1.00 | 3.99 | 2.419 | 0.000", "1.23 | 4.92 | (2.666) | 0.103", "1.58 | 6.29 | (2.893) | 0.535", "1.99 | 7.94 | – | 1.349", "2.44 | 9.75 | – | 2.822"]}, "host_crystal": {"primitive_cell_Å": ["5.1136 0.0000 -0.0068", "0.0000 5.1816 0.0000", "-0.8647 0.0000 5.2237"], "supercell_matrix": [[-1, 2, -1], [1, 2, 1], [2, -1, -1]], "nearest_image_Å": 12.4, "means_over_directions_in_r²SCAN": {"optical_permittivity": 4.55, "static_permittivity": 17.6, "mean_longitudinal_optical_phonon_meV": 83}, "masses_of_one_band_and_valley_in_HSE06": {"electron": {"density_of_states": 1.6, "harmonic_mean": 1.3}, "hole": {"density_of_states": 3.1, "harmonic_mean": 2.7}}}, "notes_on_the_results": {"notes_with_values_in_HSE06_unless_they_name_another_method": ["At the other charge's structure Sr_Hf–Y_Hf(-1) has a lower electronic state than the one whose values are given: by 0.58 eV in HSE06 (net spin 0 μB), 0.74 eV in DD-r²SCAN (net spin 0 μB) and 0.87 eV in HISS (net spin 2 μB).", "This Sr_Hf–Y_Hf(-2) lies 0.10 eV above the lowest that was found at that charge, and so is metastable. The level between the two charges' lowest states is at 2.07 eV from the valence band's edge.", "Sr_Hf–Y_Hf(-2) is never the lowest charge (a negative U), by at least 0.44 eV: -1 and -3 are equal at 1.63 eV from the valence band's edge.", "In the search for starts this pair at -2 lay above its separated parts at every Fermi level, so there it isn't bound, and would last only while they can't move.", "In HSE06, DD-r²SCAN, HISS and r²SCAN the carrier changes its orbital on the defect between the minima. The curves keep to one orbital, so barriers beyond that change are less sure."]}, "run_times": ["HSE06 relaxation and search for lower electronic states in our DFT code, 4 runs (144 atoms): 31 to 42 s each on one H100.", "HSE06 in our DFT code: both charges' relaxations, the points of both curves, and the searches for lower electronic states (144 atoms): 306 s on one H100.", "HSE06 relaxation of the perfect supercell, and band edges in the primitive cell, in our DFT code (144 atoms): 19 s on one H200.", "HSE06 electron–phonon couplings with the band edges in our DFT code (144 atoms): 70 s on one H100.", "DD-r²SCAN in our DFT code: both charges' relaxations, the points of both curves, and the searches for lower electronic states (144 atoms): 379 s on one H100.", "DD-r²SCAN relaxation of the perfect supercell, and band edges in the primitive cell, in our DFT code (144 atoms): 17 s on one H200.", "HISS in our DFT code: both charges' relaxations, the points of both curves, and the searches for lower electronic states (144 atoms): 517 s on one H100.", "HISS relaxation of the perfect supercell, and band edges in the primitive cell, in our DFT code (144 atoms): 49 s on one H200.", "r²SCAN in our DFT code: both charges' relaxations, the points of both curves, and the searches for lower electronic states (144 atoms): 1,530 s on 32 vCPUs (AMD EPYC 9755).", "r²SCAN relaxation of the perfect supercell, and band edges in the primitive cell, in our DFT code (144 atoms): 20 s on 32 vCPUs (AMD EPYC)."]}